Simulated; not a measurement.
{"material": "amorphous Nb₀.₈Sn₀.₂O₂.₄ on GaN", "family": "amorphous insulators on GaN and silicon carbide", "design": {"channel": "GaN", "host": "Nb", "guest": "Sn", "share": 0.2, "nitrogen": 0}, "what": "one periodic stack of amorphous Nb₀.₈Sn₀.₂O₂.₄ and GaN(0001), with two interfaces", "formula": "Ga120Nb24Sn6H18N120O81", "method": "Quenched from the melt with the learned potential PET-MAD, and partly relaxed in r²SCAN with the channel's inner planes held. The barriers use this stack's line-up, HSE06 edges for the channel, and dielectric-dependent PBE0 edges for the vibrating glass. The channel is two mirrored halves, whose backs are capped with hydrogen and face each other across a gap.", "check_against_measurements": {"summary": "Barriers for holes were compared with 18 photoemission values from three groups, mostly of simple oxides on GaN. A change of insulator within one group's values was 0.63 eV off, against 1.03 eV for predicting no change, but among the metal oxides alone it was hardly better than predicting no change. Barriers for electrons failed the same check (1.6 eV off, no better than no change), and oxynitrides, the interface's own dipole and the other properties are unchecked.", "properties": {"barrier for holes": {"bar": "missed, with an error in a change of 0.63 eV, where 0.5 was allowed and predicting no change gives 1.03", "least_change_taken_as_resolved": "0.65 eV"}}, "failed": {"barrier for electrons": "an error in a change of 1.63 eV, against a bar of 0.50 and 1.60 for predicting no change"}}, "known_limit": "Against 12 measured cases on GaN and SiC, ten of this method's conduction edges were within about 0.8 eV, as often high as low. MgO's was about 3 eV too low, and that of an oxide of Al and Ti 1.5 eV too high. So a change in the barrier for electrons between insulators was no better than predicting none.", "caveats": ["By our own rule, a cell is partly crystallised if its cations' strongest Bragg peak is over half a perfect crystal's. Glassy ones have 0.15 to 0.4 of it, and some lie between.", "The hybrid's gaps of these glasses can miss those of real films by about 2 eV either way. Silica's is 9.9 eV against a measured 8.9 (Afanas'ev and Stesmans, 2000), and MgO's barriers on GaN are 2.3 eV for holes and 0.1 for electrons, against a measured 1.2 and 2.8 (Supardan and colleagues, 2019)."], "quench_ps": 13.8, "partly_crystallised": false, "strongest_bragg_peak_of_the_cations": 0.403, "barriers_ev": {"electrons": 0.817, "holes": 1.316}, "r2scan_gap_at_one_k_point_ev": 2.396, "largest_force_left_ev_angstrom": 0.387, "structure_from_learned_potential": {"lattice_angstrom": [[9.567, 5.524, 0.0], [-9.567, 5.524, 0.0], [0.0, 0.0, 49.309]], "sites_fractional": [["Ga", 0.9934, 0.493, 0.5663], ["Ga", 0.1599, 0.825, 0.5685], ["Ga", 0.9952, 0.9967, 0.5707], ["Ga", 0.1637, 0.3358, 0.5698], ["Ga", 0.3339, 0.67, 0.5679], ["Ga", 0.3253, 0.1557, 0.57], ["Ga", 0.5003, 0.4953, 0.5698], ["Ga", 0.662, 0.8338, 0.5704], ["Ga", 0.5016, 0.0027, 0.5681], ["Ga", 0.665, 0.3336, 0.5688], ["Ga", 0.8323, 0.6658, 0.5671], ["Ga", 0.8317, 0.1656, 0.5681], ["N", 0.163, 0.6611, 0.5554], ["N", 0.3289, 0.9924, 0.556], ["N", 0.1637, 0.1668, 0.5576], ["N", 0.3354, 0.5009, 0.5573], ["N", 0.5006, 0.8355, 0.555], ["N", 0.4924, 0.3248, 0.5566], ["N", 0.6632, 0.6665, 0.5569], ["N", 0.8301, 0.9971, 0.5562], ["N", 0.6672, 0.1691, 0.5552], ["N", 0.8283, 0.4969, 0.5543], ["N", 0.9991, 0.8341, 0.5555], ["N", 0.9982, 0.3294, 0.5547], ["Ga", 0.1665, 0.6665, 0.5161], ["Ga", 0.333, 0.9991, 0.5165], ["Ga", 0.166, 0.1665, 0.5173], ["Ga", 0.3338, 0.4999, 0.517], ["Ga", 0.501, 0.8341, 0.5161], ["Ga", 0.4988, 0.3318, 0.5168], ["Ga", 0.6659, 0.6671, 0.5169], ["Ga", 0.833, 0.9993, 0.5168], ["Ga", 0.6671, 0.1673, 0.5162], ["Ga", 0.8322, 0.4991, 0.5156], ["Ga", 0.0002, 0.8341, 0.5163], ["Ga", 0.9998, 0.3323, 0.5158], ["N", 0.0, 0.5, 0.5034], ["N", 0.1667, 0.8333, 0.5034], ["N", 0.0, 0.0, 0.5034], ["N", 0.1667, 0.3333, 0.5034], ["N", 0.3333, 0.6667, 0.5034], ["N", 0.3333, 0.1667, 0.5034], ["N", 0.5, 0.5, 0.5034], ["N", 0.6667, 0.8333, 0.5034], ["N", 0.5, 0.0, 0.5034], ["N", 0.6667, 0.3333, 0.5034], ["N", 0.8333, 0.6667, 0.5034], ["N", 0.8333, 0.1667, 0.5034], ["Ga", 0.0, 0.5, 0.4637], ["Ga", 0.1667, 0.8333, 0.4637], ["Ga", 0.0, 0.0, 0.4637], ["Ga", 0.1667, 0.3333, 0.4637], ["Ga", 0.3333, 0.6667, 0.4637], ["Ga", 0.3333, 0.1667, 0.4637], ["Ga", 0.5, 0.5, 0.4637], ["Ga", 0.6667, 0.8333, 0.4637], ["Ga", 0.5, 0.0, 0.4637], ["Ga", 0.6667, 0.3333, 0.4637], ["Ga", 0.8333, 0.6667, 0.4637], ["Ga", 0.8333, 0.1667, 0.4637], ["N", 0.1667, 0.6667, 0.4507], ["N", 0.3333, 1.0, 0.4507], ["N", 0.1667, 0.1667, 0.4507], ["N", 0.3333, 0.5, 0.4507], ["N", 0.5, 0.8333, 0.4507], ["N", 0.5, 0.3333, 0.4507], ["N", 0.6667, 0.6667, 0.4507], ["N", 0.8333, 1.0, 0.4507], ["N", 0.6667, 0.1667, 0.4507], ["N", 0.8333, 0.5, 0.4507], ["N", 0.0, 0.8333, 0.4507], ["N", 1.0, 0.3333, 0.4507], ["Ga", 0.1667, 0.6667, 0.411], ["Ga", 0.3333, 1.0, 0.411], ["Ga", 0.1667, 0.1667, 0.411], ["Ga", 0.3333, 0.5, 0.411], ["Ga", 0.5, 0.8333, 0.411], ["Ga", 0.5, 0.3333, 0.411], ["Ga", 0.6667, 0.6667, 0.411], ["Ga", 0.8333, 1.0, 0.411], ["Ga", 0.6667, 0.1667, 0.411], ["Ga", 0.8333, 0.5, 0.411], ["Ga", 0.0, 0.8333, 0.411], ["Ga", 1.0, 0.3333, 0.411], ["N", 0.0, 0.5, 0.398], ["N", 0.1667, 0.8333, 0.398], ["N", 0.0, 0.0, 0.398], ["N", 0.1667, 0.3333, 0.398], ["N", 0.3333, 0.6667, 0.398], ["N", 0.3333, 0.1667, 0.398], ["N", 0.5, 0.5, 0.398], ["N", 0.6667, 0.8333, 0.398], ["N", 0.5, 0.0, 0.398], ["N", 0.6667, 0.3333, 0.398], ["N", 0.8333, 0.6667, 0.398], ["N", 0.8333, 0.1667, 0.398], ["Ga", 0.0, 0.5, 0.3583], ["Ga", 0.1667, 0.8333, 0.3583], ["Ga", 0.0, 0.0, 0.3583], ["Ga", 0.1667, 0.3333, 0.3583], ["Ga", 0.3333, 0.6667, 0.3583], ["Ga", 0.3333, 0.1667, 0.3583], ["Ga", 0.5, 0.5, 0.3583], ["Ga", 0.6667, 0.8333, 0.3583], ["Ga", 0.5, 0.0, 0.3583], ["Ga", 0.6667, 0.3333, 0.3583], ["Ga", 0.8333, 0.6667, 0.3583], ["Ga", 0.8333, 0.1667, 0.3583], ["N", 0.1667, 0.6667, 0.3453], ["N", 0.3333, 1.0, 0.3453], ["N", 0.1667, 0.1667, 0.3453], ["N", 0.3333, 0.5, 0.3453], ["N", 0.5, 0.8333, 0.3453], ["N", 0.5, 0.3333, 0.3453], ["N", 0.6667, 0.6667, 0.3453], ["N", 0.8333, 1.0, 0.3453], ["N", 0.6667, 0.1667, 0.3453], ["N", 0.8333, 0.5, 0.3453], ["N", 0.0, 0.8333, 0.3453], ["N", 1.0, 0.3333, 0.3453], ["H", 0.3333, 1.0, 0.3247], ["H", 0.1667, 0.1667, 0.3247], ["H", 0.3333, 0.5, 0.3247], ["H", 0.5, 0.8333, 0.3247], ["H", 0.6667, 0.6667, 0.3247], ["H", 0.6667, 0.1667, 0.3247], ["H", 0.8333, 0.5, 0.3247], ["H", 0.0, 0.8333, 0.3247], ["H", 1.0, 0.3333, 0.3247], ["Ga", 0.0096, 0.504, 0.0005], ["Ga", 0.1733, 0.841, 0.0005], ["Ga", 0.0035, 0.0006, 0.998], ["Ga", 0.1696, 0.3351, 0.9993], ["Ga", 0.3391, 0.6775, 0.9975], ["Ga", 0.3363, 0.1685, 0.001], ["Ga", 0.5024, 0.5001, 0.0017], ["Ga", 0.6743, 0.8354, 0.9988], ["Ga", 0.5053, 0.008, 0.0042], ["Ga", 0.6713, 0.3364, 0.0044], ["Ga", 0.8365, 0.667, 0.0008], ["Ga", 0.8332, 0.1675, 0.9972], ["N", 0.1739, 0.6742, 0.0128], ["N", 0.3364, 0.0049, 0.0151], ["N", 0.1664, 0.1676, 0.0127], ["N", 0.3352, 0.5074, 0.0118], ["N", 0.508, 0.8375, 0.0123], ["N", 0.5013, 0.3333, 0.0147], ["N", 0.669, 0.6678, 0.0133], ["N", 0.8387, 0.0036, 0.0116], ["N", 0.6749, 0.1711, 0.0145], ["N", 0.8443, 0.5055, 0.0141], ["N", 0.0029, 0.8357, 0.0127], ["N", 0.001, 0.3319, 0.012], ["Ga", 0.1682, 0.668, 0.0524], ["Ga", 0.333, 0.0007, 0.0537], ["Ga", 0.1659, 0.1664, 0.0522], ["Ga", 0.3329, 0.5013, 0.052], ["Ga", 0.501, 0.8324, 0.0523], ["Ga", 0.4993, 0.3327, 0.0536], ["Ga", 0.6671, 0.6672, 0.0527], ["Ga", 0.8345, 0.001, 0.0516], ["Ga", 0.6689, 0.1672, 0.0535], ["Ga", 0.836, 0.5019, 0.0532], ["Ga", 0.0007, 0.8343, 0.0523], ["Ga", 0.9995, 0.3322, 0.0519], ["N", 0.0, 0.5, 0.0657], ["N", 0.1667, 0.8333, 0.0657], ["N", 0.0, 0.0, 0.0657], ["N", 0.1667, 0.3333, 0.0657], ["N", 0.3333, 0.6667, 0.0657], ["N", 0.3333, 0.1667, 0.0657], ["N", 0.5, 0.5, 0.0657], ["N", 0.6667, 0.8333, 0.0657], ["N", 0.5, 0.0, 0.0657], ["N", 0.6667, 0.3333, 0.0657], ["N", 0.8333, 0.6667, 0.0657], ["N", 0.8333, 0.1667, 0.0657], ["Ga", 0.0, 0.5, 0.1053], ["Ga", 0.1667, 0.8333, 0.1053], ["Ga", 0.0, 0.0, 0.1053], ["Ga", 0.1667, 0.3333, 0.1053], ["Ga", 0.3333, 0.6667, 0.1053], ["Ga", 0.3333, 0.1667, 0.1053], ["Ga", 0.5, 0.5, 0.1053], ["Ga", 0.6667, 0.8333, 0.1053], ["Ga", 0.5, 0.0, 0.1053], ["Ga", 0.6667, 0.3333, 0.1053], ["Ga", 0.8333, 0.6667, 0.1053], ["Ga", 0.8333, 0.1667, 0.1053], ["N", 0.1667, 0.6667, 0.1183], ["N", 0.3333, 1.0, 0.1183], ["N", 0.1667, 0.1667, 0.1183], ["N", 0.3333, 0.5, 0.1183], ["N", 0.5, 0.8333, 0.1183], ["N", 0.5, 0.3333, 0.1183], ["N", 0.6667, 0.6667, 0.1183], ["N", 0.8333, 1.0, 0.1183], ["N", 0.6667, 0.1667, 0.1183], ["N", 0.8333, 0.5, 0.1183], ["N", 0.0, 0.8333, 0.1183], ["N", 1.0, 0.3333, 0.1183], ["Ga", 0.1667, 0.6667, 0.158], ["Ga", 0.3333, 1.0, 0.158], ["Ga", 0.1667, 0.1667, 0.158], ["Ga", 0.3333, 0.5, 0.158], ["Ga", 0.5, 0.8333, 0.158], ["Ga", 0.5, 0.3333, 0.158], ["Ga", 0.6667, 0.6667, 0.158], ["Ga", 0.8333, 1.0, 0.158], ["Ga", 0.6667, 0.1667, 0.158], ["Ga", 0.8333, 0.5, 0.158], ["Ga", 0.0, 0.8333, 0.158], ["Ga", 1.0, 0.3333, 0.158], ["N", 0.0, 0.5, 0.171], ["N", 0.1667, 0.8333, 0.171], ["N", 0.0, 0.0, 0.171], ["N", 0.1667, 0.3333, 0.171], ["N", 0.3333, 0.6667, 0.171], ["N", 0.3333, 0.1667, 0.171], ["N", 0.5, 0.5, 0.171], ["N", 0.6667, 0.8333, 0.171], ["N", 0.5, 0.0, 0.171], ["N", 0.6667, 0.3333, 0.171], ["N", 0.8333, 0.6667, 0.171], ["N", 0.8333, 0.1667, 0.171], ["Ga", 0.0, 0.5, 0.2107], ["Ga", 0.1667, 0.8333, 0.2107], ["Ga", 0.0, 0.0, 0.2107], ["Ga", 0.1667, 0.3333, 0.2107], ["Ga", 0.3333, 0.6667, 0.2107], ["Ga", 0.3333, 0.1667, 0.2107], ["Ga", 0.5, 0.5, 0.2107], ["Ga", 0.6667, 0.8333, 0.2107], ["Ga", 0.5, 0.0, 0.2107], ["Ga", 0.6667, 0.3333, 0.2107], ["Ga", 0.8333, 0.6667, 0.2107], ["Ga", 0.8333, 0.1667, 0.2107], ["N", 0.1667, 0.6667, 0.2237], ["N", 0.3333, 1.0, 0.2237], ["N", 0.1667, 0.1667, 0.2237], ["N", 0.3333, 0.5, 0.2237], ["N", 0.5, 0.8333, 0.2237], ["N", 0.5, 0.3333, 0.2237], ["N", 0.6667, 0.6667, 0.2237], ["N", 0.8333, 1.0, 0.2237], ["N", 0.6667, 0.1667, 0.2237], ["N", 0.8333, 0.5, 0.2237], ["N", 0.0, 0.8333, 0.2237], ["N", 1.0, 0.3333, 0.2237], ["H", 0.3333, 1.0, 0.2444], ["H", 0.1667, 0.1667, 0.2444], ["H", 0.3333, 0.5, 0.2444], ["H", 0.5, 0.8333, 0.2444], ["H", 0.6667, 0.6667, 0.2444], ["H", 0.6667, 0.1667, 0.2444], ["H", 0.8333, 0.5, 0.2444], ["H", 0.0, 0.8333, 0.2444], ["H", 1.0, 0.3333, 0.2444], ["O", 0.7733, 0.8479, 0.7968], ["O", 0.7878, 0.6278, 0.8237], ["O", 0.6456, 0.3819, 0.8571], ["O", 0.407, 0.3603, 0.6552], ["Nb", 0.1378, 0.4608, 0.9352], ["O", 0.3096, 0.1694, 0.9639], ["Nb", 0.9365, 0.0093, 0.7929], ["Sn", 0.3173, 0.5394, 0.8072], ["O", 0.6495, 0.8563, 0.6078], ["O", 0.2833, 0.0886, 0.6059], ["O", 0.019, 0.0188, 0.7575], ["Nb", 0.6673, 0.1881, 0.632], ["O", 0.5638, 0.2453, 0.6527], ["O", 0.1515, 0.3756, 0.6058], ["O", 0.6734, 0.8921, 0.8469], ["O", 0.8431, 0.6361, 0.6029], ["Nb", 0.091, 0.9557, 0.8487], ["O", 0.1536, 0.5974, 0.9019], ["O", 0.5476, 0.3978, 0.9195], ["Sn", 0.8309, 0.0046, 0.6276], ["O", 0.9808, 0.1586, 0.7043], ["Nb", 0.3754, 0.4954, 0.7433], ["O", 0.2755, 0.114, 0.8478], ["O", 0.9105, 0.5449, 0.9249], ["O", 0.8235, 0.657, 0.9634], ["O", 0.2766, 0.615, 0.841], ["Nb", 0.8318, 0.8291, 0.9361], ["O", 0.0216, 0.8434, 0.9182], ["O", 0.4385, 0.7181, 0.6557], ["O", 0.3709, 0.6158, 0.7702], ["Nb", 0.4154, 0.9065, 0.9424], ["O", 0.0073, 0.9699, 0.9597], ["O", 0.9886, 0.3134, 0.9217], ["O", 0.8304, 0.9397, 0.9086], ["Sn", 0.8541, 0.0236, 0.8679], ["O", 0.8024, 0.149, 0.8853], ["O", 0.8218, 0.5977, 0.8768], ["O", 0.6139, 0.5959, 0.6589], ["O", 0.8098, 0.1542, 0.9601], ["Nb", 0.1422, 0.5038, 0.8657], ["O", 0.9722, 0.4754, 0.6033], ["O", 0.213, 0.8847, 0.9643], ["O", 0.9945, 0.5537, 0.8585], ["O", 0.8398, 0.3067, 0.6471], ["O", 0.4165, 0.5567, 0.7072], ["Nb", 0.8135, 0.4954, 0.8403], ["Nb", 0.3574, 0.3488, 0.9396], ["O", 0.5228, 0.4731, 0.6065], ["Nb", 0.6215, 0.5065, 0.8847], ["O", 0.4909, 0.4625, 0.9654], ["Nb", 0.0328, 0.375, 0.633], ["Nb", 0.9638, 0.6191, 0.6274], ["O", 0.7122, 0.2895, 0.9205], ["O", 0.712, 0.8347, 0.9618], ["O", 0.1816, 0.3506, 0.7478], ["O", 0.5003, 0.0411, 0.9677], ["Sn", 0.4055, 0.5345, 0.6677], ["O", 0.6049, 0.6416, 0.8674], ["Nb", 0.2605, 0.2747, 0.8581], ["Nb", 0.0911, 0.1714, 0.7327], ["O", 0.5192, 0.6305, 0.8161], ["Nb", 0.1968, 0.9538, 0.6325], ["O", 0.9881, 0.18, 0.6468], ["Nb", 0.9519, 0.296, 0.8093], ["Nb", 0.7376, 0.4874, 0.9401], ["O", 0.8367, 0.1722, 0.6057], ["Nb", 0.5826, 0.4216, 0.6373], ["O", 0.6978, 0.369, 0.9684], ["O", 0.1118, 0.4456, 0.7965], ["O", 0.4754, 0.4288, 0.7556], ["O", 0.1905, 0.3436, 0.9616], ["O", 0.3078, 0.9546, 0.9182], ["O", 0.0128, 0.7826, 0.6511], ["O", 0.359, 0.7309, 0.6035], ["O", 0.361, 0.7325, 0.96], ["O", 0.1224, 0.8265, 0.8659], ["O", 0.9176, 0.1066, 0.8258], ["Nb", 0.8179, 0.7243, 0.6681], ["O", 0.5817, 0.9775, 0.9225], ["O", 0.0136, 0.3422, 0.846], ["O", 0.1729, 0.0588, 0.6591], ["O", 0.1922, 0.4023, 0.6643], ["O", 0.2315, 0.1947, 0.7094], ["O", 0.0738, 0.5124, 0.9649], ["O", 0.0709, 0.1048, 0.869], ["O", 0.9733, 0.9754, 0.6073], ["Sn", 0.015, 0.6822, 0.895], ["O", 0.0784, 0.5521, 0.6473], ["O", 0.651, 0.0148, 0.6466], ["O", 0.1223, 0.7901, 0.606], ["O", 0.2416, 0.1732, 0.9178], ["O", 0.273, 0.355, 0.8245], ["O", 0.8239, 0.89, 0.6595], ["O", 0.4287, 0.3697, 0.8744], ["O", 0.3359, 0.9133, 0.6437], ["O", 0.8877, 0.8654, 0.8543], ["O", 0.9229, 0.172, 0.7788], ["Nb", 0.7636, 0.1619, 0.9229], ["O", 0.3234, 0.4818, 0.9236], ["O", 0.8294, 0.3702, 0.8135], ["Sn", 0.1343, 0.2013, 0.6734], ["Nb", 0.6843, 0.7452, 0.8324], ["O", 0.7927, 0.5343, 0.65], ["O", 0.2009, 0.3865, 0.8797], ["O", 0.8351, 0.7242, 0.7025], ["O", 0.5296, 0.0323, 0.605], ["Nb", 0.1849, 0.0024, 0.9374], ["Nb", 0.4686, 0.8535, 0.63], ["O", 0.6583, 0.3274, 0.6065], ["O", 0.0642, 0.9633, 0.8106], ["O", 0.7214, 0.6463, 0.9181]]}, "structure_after_r2scan": {"lattice_angstrom": [[9.567, 5.524, 0.0], [-9.567, 5.524, 0.0], [0.0, 0.0, 49.309]], "sites_fractional": [["Ga", 0.9965, 0.4945, 0.5662], ["Ga", 0.1628, 0.8265, 0.5679], ["Ga", 0.9978, 0.9984, 0.5704], ["Ga", 0.1663, 0.3372, 0.5695], ["Ga", 0.3371, 0.6713, 0.5681], ["Ga", 0.3279, 0.1568, 0.5699], ["Ga", 0.5024, 0.4959, 0.5704], ["Ga", 0.6655, 0.836, 0.5704], ["Ga", 0.5052, 0.005, 0.5681], ["Ga", 0.6681, 0.3351, 0.5689], ["Ga", 0.8348, 0.6672, 0.5672], ["Ga", 0.8347, 0.1671, 0.5683], ["N", 0.1664, 0.6624, 0.5554], ["N", 0.3321, 0.994, 0.556], ["N", 0.1666, 0.1683, 0.5576], ["N", 0.3383, 0.5023, 0.5574], ["N", 0.5035, 0.8374, 0.5552], ["N", 0.4956, 0.3264, 0.5569], ["N", 0.6649, 0.6671, 0.5573], ["N", 0.8325, 0.9988, 0.5562], ["N", 0.6706, 0.1713, 0.5554], ["N", 0.8312, 0.4985, 0.5545], ["N", 0.0015, 0.8356, 0.5554], ["N", 0.0004, 0.3308, 0.5547], ["Ga", 0.167, 0.6665, 0.516], ["Ga", 0.3335, 0.9993, 0.5164], ["Ga", 0.1664, 0.1668, 0.5172], ["Ga", 0.3342, 0.5002, 0.517], ["Ga", 0.5013, 0.8344, 0.5162], ["Ga", 0.4992, 0.3321, 0.5169], ["Ga", 0.6659, 0.6672, 0.517], ["Ga", 0.8331, 0.9995, 0.5167], ["Ga", 0.6676, 0.1677, 0.5162], ["Ga", 0.8325, 0.4994, 0.5156], ["Ga", 0.0003, 0.8343, 0.5162], ["Ga", 1.0, 0.3324, 0.5158], ["N", 0.0, 0.5, 0.5034], ["N", 0.1667, 0.8333, 0.5034], ["N", 0.0, 0.0, 0.5034], ["N", 0.1667, 0.3333, 0.5034], ["N", 0.3333, 0.6667, 0.5034], ["N", 0.3333, 0.1667, 0.5034], ["N", 0.5, 0.5, 0.5034], ["N", 0.6667, 0.8333, 0.5034], ["N", 0.5, 0.0, 0.5034], ["N", 0.6667, 0.3333, 0.5034], ["N", 0.8333, 0.6667, 0.5034], ["N", 0.8333, 0.1667, 0.5034], ["Ga", 0.0, 0.5, 0.4637], ["Ga", 0.1667, 0.8333, 0.4637], ["Ga", 0.0, 0.0, 0.4637], ["Ga", 0.1667, 0.3333, 0.4637], ["Ga", 0.3333, 0.6667, 0.4637], ["Ga", 0.3333, 0.1667, 0.4637], ["Ga", 0.5, 0.5, 0.4637], ["Ga", 0.6667, 0.8333, 0.4637], ["Ga", 0.5, 0.0, 0.4637], ["Ga", 0.6667, 0.3333, 0.4637], ["Ga", 0.8333, 0.6667, 0.4637], ["Ga", 0.8333, 0.1667, 0.4637], ["N", 0.1667, 0.6667, 0.4507], ["N", 0.3333, 1.0, 0.4507], ["N", 0.1667, 0.1667, 0.4507], ["N", 0.3333, 0.5, 0.4507], ["N", 0.5, 0.8333, 0.4507], ["N", 0.5, 0.3333, 0.4507], ["N", 0.6667, 0.6667, 0.4507], ["N", 0.8333, 1.0, 0.4507], ["N", 0.6667, 0.1667, 0.4507], ["N", 0.8333, 0.5, 0.4507], ["N", 0.0, 0.8333, 0.4507], ["N", 1.0, 0.3333, 0.4507], ["Ga", 0.1667, 0.6667, 0.411], ["Ga", 0.3333, 1.0, 0.411], ["Ga", 0.1667, 0.1667, 0.411], ["Ga", 0.3333, 0.5, 0.411], ["Ga", 0.5, 0.8333, 0.411], ["Ga", 0.5, 0.3333, 0.411], ["Ga", 0.6667, 0.6667, 0.411], ["Ga", 0.8333, 1.0, 0.411], ["Ga", 0.6667, 0.1667, 0.411], ["Ga", 0.8333, 0.5, 0.411], ["Ga", 0.0, 0.8333, 0.411], ["Ga", 1.0, 0.3333, 0.411], ["N", 0.0, 0.5, 0.398], ["N", 0.1667, 0.8333, 0.398], ["N", 0.0, 0.0, 0.398], ["N", 0.1667, 0.3333, 0.398], ["N", 0.3333, 0.6667, 0.398], ["N", 0.3333, 0.1667, 0.398], ["N", 0.5, 0.5, 0.398], ["N", 0.6667, 0.8333, 0.398], ["N", 0.5, 0.0, 0.398], ["N", 0.6667, 0.3333, 0.398], ["N", 0.8333, 0.6667, 0.398], ["N", 0.8333, 0.1667, 0.398], ["Ga", 0.0, 0.5, 0.3583], ["Ga", 0.1667, 0.8333, 0.3583], ["Ga", 0.0, 0.0, 0.3583], ["Ga", 0.1667, 0.3333, 0.3583], ["Ga", 0.3333, 0.6667, 0.3583], ["Ga", 0.3333, 0.1667, 0.3583], ["Ga", 0.5, 0.5, 0.3583], ["Ga", 0.6667, 0.8333, 0.3583], ["Ga", 0.5, 0.0, 0.3583], ["Ga", 0.6667, 0.3333, 0.3583], ["Ga", 0.8333, 0.6667, 0.3583], ["Ga", 0.8333, 0.1667, 0.3583], ["N", 0.1667, 0.6667, 0.3453], ["N", 0.3333, 1.0, 0.3453], ["N", 0.1667, 0.1667, 0.3453], ["N", 0.3333, 0.5, 0.3453], ["N", 0.5, 0.8333, 0.3453], ["N", 0.5, 0.3333, 0.3453], ["N", 0.6667, 0.6667, 0.3453], ["N", 0.8333, 1.0, 0.3453], ["N", 0.6667, 0.1667, 0.3453], ["N", 0.8333, 0.5, 0.3453], ["N", 0.0, 0.8333, 0.3453], ["N", 1.0, 0.3333, 0.3453], ["H", 0.3333, 1.0, 0.3247], ["H", 0.1667, 0.1667, 0.3247], ["H", 0.3333, 0.5, 0.3247], ["H", 0.5, 0.8333, 0.3247], ["H", 0.6667, 0.6667, 0.3247], ["H", 0.6667, 0.1667, 0.3247], ["H", 0.8333, 0.5, 0.3247], ["H", 0.0, 0.8333, 0.3247], ["H", 1.0, 0.3333, 0.3247], ["Ga", 0.0064, 0.5014, 0.9997], ["Ga", 0.1705, 0.8384, 0.0007], ["Ga", 0.0007, 0.9985, 0.998], ["Ga", 0.1672, 0.3329, 0.9993], ["Ga", 0.3369, 0.6748, 0.9976], ["Ga", 0.3339, 0.166, 0.0007], ["Ga", 0.5008, 0.4977, 0.0006], ["Ga", 0.6717, 0.834, 0.9992], ["Ga", 0.5029, 0.0057, 0.0036], ["Ga", 0.6695, 0.3342, 0.0044], ["Ga", 0.8337, 0.6653, 0.0005], ["Ga", 0.8305, 0.1643, 0.9972], ["N", 0.171, 0.6709, 0.0125], ["N", 0.3343, 0.0028, 0.0149], ["N", 0.1647, 0.1656, 0.0125], ["N", 0.3343, 0.5051, 0.0115], ["N", 0.5053, 0.8358, 0.0123], ["N", 0.4991, 0.3314, 0.0144], ["N", 0.6662, 0.6654, 0.0131], ["N", 0.837, 0.0016, 0.0119], ["N", 0.6722, 0.1685, 0.0144], ["N", 0.8422, 0.5042, 0.0138], ["N", 0.0004, 0.8337, 0.0125], ["N", 0.9989, 0.3303, 0.0118], ["Ga", 0.1676, 0.6674, 0.0522], ["Ga", 0.3329, 0.0007, 0.0535], ["Ga", 0.1656, 0.1661, 0.0522], ["Ga", 0.3332, 0.5012, 0.0518], ["Ga", 0.5006, 0.8325, 0.0523], ["Ga", 0.4989, 0.3327, 0.0534], ["Ga", 0.6665, 0.6666, 0.0525], ["Ga", 0.8344, 0.0008, 0.0517], ["Ga", 0.6684, 0.1667, 0.0534], ["Ga", 0.8359, 0.5019, 0.053], ["Ga", 0.0001, 0.8339, 0.0523], ["Ga", 0.9992, 0.3322, 0.0518], ["N", 0.0, 0.5, 0.0657], ["N", 0.1667, 0.8333, 0.0657], ["N", 0.0, 0.0, 0.0657], ["N", 0.1667, 0.3333, 0.0657], ["N", 0.3333, 0.6667, 0.0657], ["N", 0.3333, 0.1667, 0.0657], ["N", 0.5, 0.5, 0.0657], ["N", 0.6667, 0.8333, 0.0657], ["N", 0.5, 0.0, 0.0657], ["N", 0.6667, 0.3333, 0.0657], ["N", 0.8333, 0.6667, 0.0657], ["N", 0.8333, 0.1667, 0.0657], ["Ga", 0.0, 0.5, 0.1053], ["Ga", 0.1667, 0.8333, 0.1053], ["Ga", 0.0, 0.0, 0.1053], ["Ga", 0.1667, 0.3333, 0.1053], ["Ga", 0.3333, 0.6667, 0.1053], ["Ga", 0.3333, 0.1667, 0.1053], ["Ga", 0.5, 0.5, 0.1053], ["Ga", 0.6667, 0.8333, 0.1053], ["Ga", 0.5, 0.0, 0.1053], ["Ga", 0.6667, 0.3333, 0.1053], ["Ga", 0.8333, 0.6667, 0.1053], ["Ga", 0.8333, 0.1667, 0.1053], ["N", 0.1667, 0.6667, 0.1183], ["N", 0.3333, 1.0, 0.1183], ["N", 0.1667, 0.1667, 0.1183], ["N", 0.3333, 0.5, 0.1183], ["N", 0.5, 0.8333, 0.1183], ["N", 0.5, 0.3333, 0.1183], ["N", 0.6667, 0.6667, 0.1183], ["N", 0.8333, 1.0, 0.1183], ["N", 0.6667, 0.1667, 0.1183], ["N", 0.8333, 0.5, 0.1183], ["N", 0.0, 0.8333, 0.1183], ["N", 1.0, 0.3333, 0.1183], ["Ga", 0.1667, 0.6667, 0.158], ["Ga", 0.3333, 1.0, 0.158], ["Ga", 0.1667, 0.1667, 0.158], ["Ga", 0.3333, 0.5, 0.158], ["Ga", 0.5, 0.8333, 0.158], ["Ga", 0.5, 0.3333, 0.158], ["Ga", 0.6667, 0.6667, 0.158], ["Ga", 0.8333, 1.0, 0.158], ["Ga", 0.6667, 0.1667, 0.158], ["Ga", 0.8333, 0.5, 0.158], ["Ga", 0.0, 0.8333, 0.158], ["Ga", 1.0, 0.3333, 0.158], ["N", 0.0, 0.5, 0.171], ["N", 0.1667, 0.8333, 0.171], ["N", 0.0, 0.0, 0.171], ["N", 0.1667, 0.3333, 0.171], ["N", 0.3333, 0.6667, 0.171], ["N", 0.3333, 0.1667, 0.171], ["N", 0.5, 0.5, 0.171], ["N", 0.6667, 0.8333, 0.171], ["N", 0.5, 0.0, 0.171], ["N", 0.6667, 0.3333, 0.171], ["N", 0.8333, 0.6667, 0.171], ["N", 0.8333, 0.1667, 0.171], ["Ga", 0.0, 0.5, 0.2107], ["Ga", 0.1667, 0.8333, 0.2107], ["Ga", 0.0, 0.0, 0.2107], ["Ga", 0.1667, 0.3333, 0.2107], ["Ga", 0.3333, 0.6667, 0.2107], ["Ga", 0.3333, 0.1667, 0.2107], ["Ga", 0.5, 0.5, 0.2107], ["Ga", 0.6667, 0.8333, 0.2107], ["Ga", 0.5, 0.0, 0.2107], ["Ga", 0.6667, 0.3333, 0.2107], ["Ga", 0.8333, 0.6667, 0.2107], ["Ga", 0.8333, 0.1667, 0.2107], ["N", 0.1667, 0.6667, 0.2237], ["N", 0.3333, 1.0, 0.2237], ["N", 0.1667, 0.1667, 0.2237], ["N", 0.3333, 0.5, 0.2237], ["N", 0.5, 0.8333, 0.2237], ["N", 0.5, 0.3333, 0.2237], ["N", 0.6667, 0.6667, 0.2237], ["N", 0.8333, 1.0, 0.2237], ["N", 0.6667, 0.1667, 0.2237], ["N", 0.8333, 0.5, 0.2237], ["N", 0.0, 0.8333, 0.2237], ["N", 1.0, 0.3333, 0.2237], ["H", 0.3333, 1.0, 0.2444], ["H", 0.1667, 0.1667, 0.2444], ["H", 0.3333, 0.5, 0.2444], ["H", 0.5, 0.8333, 0.2444], ["H", 0.6667, 0.6667, 0.2444], ["H", 0.6667, 0.1667, 0.2444], ["H", 0.8333, 0.5, 0.2444], ["H", 0.0, 0.8333, 0.2444], ["H", 1.0, 0.3333, 0.2444], ["O", 0.7651, 0.8472, 0.7952], ["O", 0.7632, 0.6221, 0.8226], ["O", 0.6298, 0.3852, 0.8585], ["O", 0.4037, 0.3633, 0.6578], ["Nb", 0.1246, 0.4514, 0.9343], ["O", 0.3045, 0.1643, 0.9635], ["Nb", 0.928, 0.0103, 0.7911], ["Sn", 0.2978, 0.531, 0.8063], ["O", 0.6589, 0.8632, 0.608], ["O", 0.2925, 0.0903, 0.6058], ["O", 0.0052, 0.0306, 0.7561], ["Nb", 0.6767, 0.193, 0.6321], ["O", 0.5665, 0.2499, 0.6521], ["O", 0.1562, 0.3783, 0.6055], ["O", 0.6619, 0.8932, 0.8447], ["O", 0.8475, 0.6435, 0.6031], ["Nb", 0.0786, 0.9546, 0.8482], ["O", 0.1285, 0.587, 0.9025], ["O", 0.5333, 0.3908, 0.9184], ["Sn", 0.8439, 0.0136, 0.6285], ["O", 0.9009, 0.1201, 0.7081], ["Nb", 0.3045, 0.4914, 0.7425], ["O", 0.2626, 0.1122, 0.8496], ["O", 0.8645, 0.5249, 0.921], ["O", 0.8123, 0.6531, 0.9632], ["O", 0.2497, 0.6039, 0.8398], ["Nb", 0.8215, 0.8277, 0.9362], ["O", 0.0081, 0.8336, 0.9187], ["O", 0.4599, 0.7329, 0.6567], ["O", 0.3304, 0.6212, 0.77], ["Nb", 0.4039, 0.8959, 0.942], ["O", 0.0002, 0.9668, 0.9596], ["O", 0.9755, 0.2997, 0.9225], ["O", 0.8217, 0.9394, 0.9089], ["Sn", 0.841, 0.0219, 0.8665], ["O", 0.7873, 0.1418, 0.8846], ["O", 0.8069, 0.6159, 0.8747], ["O", 0.6174, 0.5931, 0.6602], ["O", 0.7984, 0.139, 0.9607], ["Nb", 0.1181, 0.4933, 0.8651], ["O", 0.9791, 0.4804, 0.6034], ["O", 0.2027, 0.8786, 0.9643], ["O", 0.9653, 0.5405, 0.8606], ["O", 0.8493, 0.3108, 0.6471], ["O", 0.4088, 0.5596, 0.7094], ["Nb", 0.7913, 0.4924, 0.8401], ["Nb", 0.3479, 0.3416, 0.939], ["O", 0.5225, 0.471, 0.6076], ["Nb", 0.6107, 0.5201, 0.8849], ["O", 0.4976, 0.4593, 0.9641], ["Nb", 0.0449, 0.3844, 0.6334], ["Nb", 0.9704, 0.6243, 0.6267], ["O", 0.6865, 0.258, 0.922], ["O", 0.7048, 0.8334, 0.9622], ["O", 0.11, 0.3778, 0.7362], ["O", 0.4907, 0.0308, 0.9671], ["Sn", 0.418, 0.5497, 0.6704], ["O", 0.5845, 0.6433, 0.8653], ["Nb", 0.2481, 0.2743, 0.859], ["Nb", 0.0367, 0.1791, 0.7302], ["O", 0.5018, 0.634, 0.8129], ["Nb", 0.2105, 0.9535, 0.6321], ["O", 0.0091, 0.1904, 0.6477], ["Nb", 0.9269, 0.2894, 0.8077], ["Nb", 0.7086, 0.4798, 0.9417], ["O", 0.8441, 0.1758, 0.606], ["Nb", 0.5907, 0.4248, 0.6377], ["O", 0.6921, 0.3606, 0.9683], ["O", 0.0926, 0.4296, 0.7952], ["O", 0.347, 0.3813, 0.7599], ["O", 0.1863, 0.3411, 0.9617], ["O", 0.2966, 0.9487, 0.9181], ["O", 0.021, 0.7866, 0.6506], ["O", 0.3688, 0.7291, 0.604], ["O", 0.351, 0.7245, 0.9602], ["O", 0.1013, 0.8187, 0.8654], ["O", 0.9041, 0.1078, 0.8239], ["Nb", 0.8271, 0.7282, 0.668], ["O", 0.5668, 0.9554, 0.9223], ["O", 0.9929, 0.3395, 0.8446], ["O", 0.194, 0.0609, 0.6589], ["O", 0.2077, 0.4246, 0.6615], ["O", 0.1847, 0.2111, 0.7061], ["O", 0.0571, 0.5046, 0.9633], ["O", 0.0552, 0.1017, 0.8684], ["O", 0.9812, 0.9838, 0.6072], ["Sn", 0.9918, 0.6729, 0.8945], ["O", 0.0825, 0.5607, 0.6475], ["O", 0.6637, 0.0233, 0.6467], ["O", 0.1296, 0.7911, 0.6054], ["O", 0.2317, 0.169, 0.9177], ["O", 0.2611, 0.3533, 0.8254], ["O", 0.8287, 0.8919, 0.6593], ["O", 0.414, 0.3789, 0.8752], ["O", 0.3494, 0.9153, 0.6431], ["O", 0.8741, 0.8671, 0.8524], ["O", 0.9018, 0.1704, 0.7768], ["Nb", 0.749, 0.1423, 0.9234], ["O", 0.3134, 0.4739, 0.9232], ["O", 0.8105, 0.3707, 0.8136], ["Sn", 0.1882, 0.2305, 0.6667], ["Nb", 0.6682, 0.7441, 0.8299], ["O", 0.7961, 0.536, 0.6496], ["O", 0.1769, 0.379, 0.8803], ["O", 0.8465, 0.727, 0.7021], ["O", 0.5394, 0.0375, 0.605], ["Nb", 0.1762, 0.9961, 0.9378], ["Nb", 0.4833, 0.8572, 0.6293], ["O", 0.669, 0.3341, 0.6068], ["O", 0.0557, 0.9688, 0.81], ["O", 0.6984, 0.6465, 0.9182]]}, "definitions": "The barrier for holes is the channel's valence edge less the insulator's, and that for electrons is the insulator's conduction edge less the channel's. By our own rule, the glass's valence edge passes over one filled level for every 20 anions, which in oxides usually puts it 0.2 to 0.7 eV under the highest, and with nitrogen can put it further. Its conduction edge passes over up to as many empty levels that are spread over fewer than ten atoms.", "run_times": ["r²SCAN and HSE06 on the channel's crystal (4 atoms): 11 s on 16 vCPUs (Intel Xeon).", "melt, quench and vibrations of the glass with PET-MAD, 6 runs (102 atoms): 1,233 to 1,827 s each on 4 vCPUs (AMD EPYC, Intel Xeon).", "r²SCAN relaxation of the glass in the DFT code, 6 runs (102 atoms): 348 to 1,288 s each on 16 vCPUs (Intel Xeon).", "levels of the glass in the DFT code, once with HSE06 and twice with dielectric-dependent PBE0, 6 runs (102 atoms): 369 to 899 s each on 16 vCPUs (Intel Xeon).", "melt and quench of the insulator on the channel with PET-MAD, 10 runs (279 atoms): 1,299 to 2,410 s each on 16 vCPUs (AMD EPYC).", "r²SCAN relaxation of the stack in the DFT code, 10 runs (369 atoms): 455 to 1,884 s each on 16 vCPUs (Intel Xeon)."]}